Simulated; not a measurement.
{"film": "amorphous HfO₂", "gas": "Kr", "method": "Plane-wave PAW DFT in VASP 6.6.1, at Γ, in fixed periodic cells with one neutral molecule or atom of the gas. The learned potential PET-MAD-S 1.6, with D3, proposed the sites and paths, and chose the optimiser's steps. Any structure here was then relaxed on r²SCAN+rVV10's own forces, with a cutoff of 400 eV and VASP's standard PAW datasets for most non-metals. Those settings also gave the vibrations, and leave multiple bonds such as N₂'s about 1% too long. Energies are single points at those structures, with more accurate datasets and a cutoff of 600 eV, in r²SCAN+rVV10, rev-vdW-DF2, PBE0-D3(BJ) and r²SCAN. The last lacks long-range dispersion, and any of them may prefer another site or path than the first's. Spin is assumed to be absent. Energies have no zero-point or thermal term, unless they say so.", "cells": "The film is modelled by 6 periodic cells, with no surface, which were chosen from 12 for a low energy and a wide gap. First the learned potential PET-MAD-S 1.6 quenched them from the melt at a median of about 70 K/ps, with springs to keep hot anions from pairing. r²SCAN, in an earlier build of our DFT code, then aged each by keeping whichever of over 100 local disturbances lowered it, and r²SCAN+rVV10 relaxed it to zero stress. This case tried 5 of them, with their atoms relaxed again in VASP.", "check_against_measurements": "This case has no verdict of its own. r²SCAN+rVV10's medians, with zero-point energy, were compared with measurements by marks that were set beforehand. For He, Ne, H₂, O₂, Ar and N₂ in plain, melt-quenched amorphous SiO₂ they're 0.07 eV from silica glass's heats of solution on average, and five bind too strongly. That passes the mark of 0.1 eV, but is 64% of their mean size, so it shows little more than that they're small. SiO₂ of ordinary density that was built by bond switching does the same.", "known_errors": "These are in r²SCAN+rVV10, with percentages of the values' mean size. A case's cells scatter by 0.12 eV (33%) on average, as a standard deviation, so a median of five is itself rough. In cells of 22 films, nearly all of light elements, eight k-points, relaxing at the final settings, or single points in a second code (our DFT code) each moved the value by at most 0.006 eV (under 2%) on average, as did eight copies of the cell with one molecule, in the learned potential. A harder search from another seed found a site more than 0.05 eV lower in 1 of 30 cells, by 0.38 eV (57% of that one).", "film_alone": {"atoms_in_a_cell": {"Hf": 36, "O": 72}, "density_g_per_cm3": 9.67, "median_gap_at_Γ_eV": {"r²SCAN+rVV10": 4.43, "rev-vdW-DF2": 3.94, "PBE0-D3(BJ)": 6.33, "r²SCAN": 4.45}}, "definitions": "A cell's energy of solution is that of moving one molecule or atom from the vacuum to the lowest site found in that cell, and is negative where it binds. The gas has to stay whole, with no new covalent bond, though it may bind to a metal's ion, and H₂O, NH₃, HF and H₂ to any cation. The potential relaxed it from dozens of starts in each cell, and r²SCAN+rVV10 from the lowest few of those. A real film also has rare sites that cells so small lack, which could hold the first of a gas more tightly. The gas's vibrations are harmonic, with the film held. One whose force constant is negative or under 0.05 eV/Å² is listed as soft, and is raised to that wherever it's used. The film's strain energy is that of its atoms as they stand, with the gas taken away, minus the relaxed film's. Two of the film's atoms count as bonded up to 0.33 Å beyond their covalent radii's sum, but not a metal to a metal, Si or Ge, nor two cations that only share an edge. A bond is listed as broken or made only if their distance also changes by more than 0.5 Å.", "cells_with_a_value": 5, "median_energy_of_solution_eV": {"r²SCAN+rVV10": 2.22, "rev-vdW-DF2": 2.28, "PBE0-D3(BJ)": 2.13, "r²SCAN": 2.66}, "methods_with_dispersion_agree": {"on_the_sign": true, "spread_eV": 0.15, "as_a_percent_of_r²SCAN+rVV10's": 7}, "r²SCAN+rVV10's_median_with_the_gas's_zero-point_energy_eV": 2.25, "by_cell": {"cell 1": {"energy_above_the_free_gas_eV": {"r²SCAN+rVV10": 2.26, "rev-vdW-DF2": 2.36, "PBE0-D3(BJ)": 2.25, "r²SCAN": 2.71}, "r²SCAN+rVV10": {"zero-point_energy_above_the_free_gas's_eV": 0.03, "gas's_wavenumbers_per_cm": [130, 140, 180], "nearest_contacts_Å": "Kr···O 2.65, Kr···O 2.79, Kr···O 2.79, Kr···O 2.87, Kr···Hf 2.88, Kr···O 2.88", "gas's_Bader_charge": 0.0, "from_its_centre_to_the_untouched_film's_nearest_atom_Å": 1.68, "film's_largest_move_Å": "O 1.32", "film's_strain_energy_eV": 0.99, "part_of_that_which_stays_once_the_film_is_relaxed_without_the_gas_eV": 0.56, "film's_bonds_changed": {"broken": {"Hf–O": 3}, "made": {"Hf–O": 4}}, "film's_atoms_within_4_Å_of_that_centre": "O -1.18 -2.11 1.09; O 1.41 1.91 1.45; O 1.11 -0.91 -2.39; O 0.52 2.10 -1.88; Hf -1.53 2.00 -1.39; O 2.30 -1.01 1.40; O -2.75 0.83 -0.35; Hf 0.64 -1.93 2.17; O -0.75 2.87 0.34; O 0.97 -2.81 -0.33; O -1.75 1.18 2.44; O 3.20 0.19 -0.55; O -1.82 0.04 -2.71; O -1.32 -2.29 -1.95; Hf 2.65 -1.69 -1.26; Hf -3.01 -1.19 -1.31; Hf 1.25 3.26 -0.30; Hf -0.18 2.44 2.60; O 0.10 -0.31 3.57; Hf -0.91 -3.53 -0.35; Hf 3.26 0.98 1.44; Hf 1.75 0.93 -3.13"}}, "cell 2": {"energy_above_the_free_gas_eV": {"r²SCAN+rVV10": 2.59, "rev-vdW-DF2": 3.11, "PBE0-D3(BJ)": 2.13, "r²SCAN": 2.98}, "r²SCAN+rVV10": {"zero-point_energy_above_the_free_gas's_eV": 0.02, "gas's_wavenumbers_per_cm": [90, 120, 180], "nearest_contacts_Å": "Kr···O 2.79, Kr···O 2.80, Kr···Hf 2.85, Kr···Hf 2.91, Kr···O 2.94, Kr···O 2.96", "gas's_Bader_charge": 0.01, "from_its_centre_to_the_untouched_film's_nearest_atom_Å": 0.35, "film's_largest_move_Å": "O 3.40", "film's_strain_energy_eV": 2.08, "part_of_that_which_stays_once_the_film_is_relaxed_without_the_gas_eV": 1.64, "film's_bonds_changed": {"broken": {"Hf–O": 13}, "made": {"Hf–O": 13}}, "film's_atoms_within_4_Å_of_that_centre": "O 1.70 -0.72 -2.09; O 2.49 1.19 0.48; Hf -1.89 -1.70 1.27; Hf -2.39 1.39 -0.90; O 0.27 1.43 2.56; O -1.70 2.27 0.86; O -2.47 -0.61 -1.60; O -2.91 0.07 0.86; Hf 3.07 -0.35 -0.61; O 1.54 2.07 -1.88; O 2.51 -1.91 0.64; O -0.84 -2.87 -1.24; O -1.31 -0.75 2.92; O -0.33 -2.98 1.38; Hf 0.41 -2.16 -2.61; Hf -1.77 1.25 2.68; O -1.16 2.73 -1.88; Hf 2.18 1.48 2.49; O 2.51 -0.54 2.72; Hf 1.51 -2.64 2.33; O -0.90 -1.08 -3.70"}}, "cell 3": {"energy_above_the_free_gas_eV": {"r²SCAN+rVV10": 1.28, "rev-vdW-DF2": 1.41, "PBE0-D3(BJ)": 1.25, "r²SCAN": 1.71}, "r²SCAN+rVV10": {"zero-point_energy_above_the_free_gas's_eV": 0.03, "gas's_wavenumbers_per_cm": [90, 130, 180], "nearest_contacts_Å": "Kr···O 2.68, Kr···O 2.70, Kr···O 2.78, Kr···O 2.94, Kr···O 2.95, Kr···O 2.97", "gas's_Bader_charge": 0.01, "from_its_centre_to_the_untouched_film's_nearest_atom_Å": 2.45, "film's_largest_move_Å": "O 0.29", "film's_strain_energy_eV": 0.41, "film's_bonds_changed": "none", "film's_atoms_within_4_Å_of_that_centre": "O 0.75 -2.48 0.68; O 0.45 0.78 -2.54; O -1.89 -1.44 1.45; O -1.42 1.22 2.27; O 0.55 2.86 0.50; O -2.21 -0.86 -1.79; Hf 0.92 2.38 -1.56; O 2.54 1.54 -0.51; O 1.22 0.84 2.62; Hf -2.67 1.18 -1.61; Hf 2.27 2.02 1.44; O -1.18 2.58 -1.88; Hf -0.10 -2.30 2.59; Hf -3.11 -1.83 -0.07; O -3.69 0.19 -0.13; Hf -1.11 3.09 1.74; O -2.59 2.74 0.22; O -1.86 -3.20 -0.96; O 2.62 -2.54 -1.29; Hf -1.25 -2.30 -2.86; Hf -2.85 -0.18 2.72; O 2.05 -1.99 2.74; O -1.03 -0.94 3.72"}}, "cell 4": {"energy_above_the_free_gas_eV": {"r²SCAN+rVV10": 2.22, "rev-vdW-DF2": 2.28, "PBE0-D3(BJ)": 2.32, "r²SCAN": 2.66}, "r²SCAN+rVV10": {"zero-point_energy_above_the_free_gas's_eV": 0.03, "gas's_wavenumbers_per_cm": [100, 140, 180], "nearest_contacts_Å": "Kr···O 2.70, Kr···O 2.70, Kr···O 2.73, Kr···O 2.84, Kr···O 2.89, Kr···Hf 3.00", "gas's_Bader_charge": 0.01, "from_its_centre_to_the_untouched_film's_nearest_atom_Å": 1.94, "film's_largest_move_Å": "O 1.14", "film's_strain_energy_eV": 1.16, "part_of_that_which_stays_once_the_film_is_relaxed_without_the_gas_eV": 0.17, "film's_bonds_changed": {"broken": {"Hf–O": 6}, "made": {"Hf–O": 6}}, "film's_atoms_within_4_Å_of_that_centre": "O 0.58 -0.71 -2.53; O -0.05 2.59 0.74; O 0.33 0.48 2.67; O -1.90 -1.93 0.86; O -2.43 -0.44 -1.49; Hf 0.33 1.50 -2.57; Hf -1.15 -1.06 2.56; O 2.18 1.34 -1.61; O 2.71 -1.19 -0.62; O 0.69 -2.13 2.24; O 0.42 -3.29 -0.43; Hf -1.29 -1.47 -2.76; O -2.74 0.13 2.07; Hf 0.83 2.39 2.43; Hf 2.10 -2.72 0.71; O 2.64 1.85 1.41; O 2.92 -0.92 1.84; Hf -3.54 -0.77 0.35; O -0.85 2.99 -1.89; Hf 3.61 0.53 0.10; Hf 2.66 -0.64 -2.61; O -1.33 0.82 -3.58; Hf -1.43 3.70 -0.08"}}, "cell 5": {"energy_above_the_free_gas_eV": {"r²SCAN+rVV10": 2.06, "rev-vdW-DF2": 2.23, "PBE0-D3(BJ)": 2.07, "r²SCAN": 2.49}, "r²SCAN+rVV10": {"zero-point_energy_above_the_free_gas's_eV": 0.02, "gas's_wavenumbers_per_cm": [80, 130, 180], "nearest_contacts_Å": "Kr···O 2.62, Kr···O 2.86, Kr···O 2.87, Kr···O 2.89, Kr···Hf 2.92, Kr···O 3.02", "gas's_Bader_charge": 0.01, "from_its_centre_to_the_untouched_film's_nearest_atom_Å": 0.72, "film's_largest_move_Å": "O 2.53", "film's_strain_energy_eV": 1.39, "part_of_that_which_stays_once_the_film_is_relaxed_without_the_gas_eV": 0.97, "film's_bonds_changed": {"broken": {"Hf–O": 4}, "made": {"Hf–O": 4}}, "film's_atoms_within_4_Å_of_that_centre": "O 1.36 0.17 -2.23; O -1.61 -2.27 0.66; O -2.41 -0.57 -1.44; O 0.26 -0.18 2.88; Hf -0.79 1.63 2.29; O 1.94 2.30 -0.17; Hf 1.88 -1.09 2.10; Hf -2.88 -0.75 0.57; O -2.32 0.52 1.99; O 3.07 -1.02 0.05; Hf 3.00 0.82 -1.05; O -0.95 3.06 0.84; O 2.74 0.74 1.72; O -0.31 2.72 -2.08; O 0.21 -2.87 -2.00; O 1.72 -2.87 1.14; Hf 0.12 1.23 -3.40; O -3.70 1.16 -0.04; Hf 0.67 3.88 -0.57"}}}, "run_times": ["r²SCAN+rVV10 relaxation and vibrations of the free gas, in VASP (1 atoms): 47 s on 16 vCPUs (AMD EPYC).", "single points in r²SCAN+rVV10, then rev-vdW-DF2, then r²SCAN, then PBE0-D3(BJ), in VASP, 16 runs (1 to 109 atoms): 177 to 6,070 s each on 16 vCPUs (AMD EPYC, Intel Xeon).", "r²SCAN+rVV10 relaxation of the film alone, in VASP, 14 runs (108 atoms): 237 to 2,488 s each on 16 vCPUs (AMD EPYC, Intel Xeon).", "the search for sites and paths with the learned potential PET-MAD-S 1.6, 5 runs (109 atoms): 6,188 to 11,318 s each on 16 vCPUs (AMD EPYC, Intel Xeon).", "r²SCAN+rVV10 relaxation of the gas at a site, in VASP, 10 runs (109 atoms): 240 to 749 s each on 16 vCPUs (AMD EPYC, Intel Xeon).", "r²SCAN+rVV10 search for the saddle at a top, in VASP, 58 runs (109 atoms): 422 to 8,069 s each on 16 vCPUs (AMD EPYC, Intel Xeon).", "r²SCAN+rVV10 relaxations from both sides of the highest top, in VASP, 5 runs (109 atoms): 2,061 to 4,609 s each on 16 vCPUs (AMD EPYC, Intel Xeon).", "single points in r²SCAN+rVV10, in VASP, 10 runs (108 atoms): 385 to 651 s each on 16 vCPUs (AMD EPYC, Intel Xeon).", "r²SCAN+rVV10 vibrations of the gas in the held film, in VASP, 10 runs (109 atoms): 644 to 1,118 s each on 16 vCPUs (AMD EPYC, Intel Xeon)."]}